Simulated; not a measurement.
{"formula": "Zr3AuP", "space_group": "Cmcm", "property": "Mössbauer parameters", "of": {"nucleus": "197Au"}, "method": {"name": "r²SCAN", "program": "dft", "known_error": "Those of linear gold(I) were 11 to 38% too small, and those of square-planar gold(III) up to 1.9 mm/s off, most of all where the measured one is near zero."}, "notes": ["Spin–orbit coupling is left out, which can move the gradients at and beside Au. In our tests it moved some heavy elements' by next to nothing, and Bi's in Bi₂Se₃ by over half.", "The line was fitted to shifts from −1.47 to +2.45 mm/s, so one outside that range may be further off."], "structure": {"cell": {"a": 3.688, "b": 11.586, "c": 9.654}, "sites": [["Zr", "4c", 0, 0.0631, 0.25], ["Zr", "8f", 0, 0.3576, 0.0616], ["Au", "4c", 0, 0.7497, 0.25], ["P", "4a", 0, 0, 0]], "relaxed_in": "r²SCAN", "starting_structure": "a calculated one from the Open Quantum Materials Database"}, "values": {"sites": {"Au": {"isomer_shift_mm_per_s": null, "quadrupole_splitting_mm_per_s": -2.72, "Vzz_1e21_V_per_m2": -25.0, "asymmetry": 0.4, "Vzz_axis": "along c"}}}, "ground_state": {"method": "r²SCAN", "program": "dft", "energy_above_hull_meV_per_atom": 57, "magnetic_order": "none"}, "notes_on_the_results": {"notes": ["The parameters are for atoms at rest. Velocities are for the γ ray of 77.3 keV. The splitting has the sign of eQVzz, for the ground level's tabulated quadrupole moment Q of +547 mb (Stone, IAEA, INDC(NDS)-0833, 2021).", "At Au the isomer shift comes out as +6.42 mm/s.", "By Löwdin's projections in the DFT code, Au's d orbitals hold 9.48 electrons, and dxy + dx²−y² − (dxz + dyz)/2 − dz² is −0.01, with z along the axis of Vzz. These counts move charge from anions to cations, so they compare only between sites with like neighbours, and to about 0.03 electron. A positive imbalance makes Vzz more positive, but uneven p orbitals, which aren't counted, often outweigh it.", "The isomer shift is against a source in Pt, from the density at the nucleus by a straight line that is fitted to the measured shifts of 12 sites. It misses those by nearly a fifth of their range, so the shift isn't given as a value."]}, "run_times": {"this_property": ["r²SCAN single point with electric field gradients (10 atoms, 1,800 k-points): 2.2 min on 4 vCPUs (Intel Xeon).", "r²SCAN single point with electric field gradients on a coarser k-mesh as a check (10 atoms, 960 k-points): 55 s on 4 vCPUs (Intel Xeon).", "r²SCAN single point (10 atoms, 432 k-points): 47 s on 4 vCPUs (Intel Xeon).", "Together these used 16 vCPU-minutes."]}}